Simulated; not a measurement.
{"formula": "Zr5Co2Ir", "space_group": "I4/mcm", "property": "magnetic ground state among collinear orders", "method": {"name": "r²SCAN", "program": "dft", "known_error": "On metals of V to Ni other than oxides and halides in our tests, it told rightly whether a magnet has a net moment or is an antiferromagnet in 82 of 96, made strong magnets' net moments 14% too large on average, and gave moments to 13 of 22 that have no magnetic order. Its competing phases and elements may have used any of our builds. Put on one zero, their energies agreed within 0.13 meV per atom in nine of ten, but about one magnetic run in fifty ended in another state."}, "notes": ["The values leave out spin–orbit coupling.", "r²SCAN puts the magnetic metals Cr, Fe and Co too low in energy beside many of their compounds, so one that has been made can seem unstable, most of all where that element is among its competing phases."], "values": {"magnetic_order": "none", "kind_of_order_is_decided_in_this_method": true, "net_moment_μB_per_formula_unit": 0.0}, "structure": {"cell": {"a": 6.596, "c": 13.544}, "sites": [["Zr", "4c", 0, 0, 0], ["Zr", "16l", 0.1697, 0.6697, 0.1453], ["Co", "8h", 0.3705, 0.8705, 0], ["Ir", "4a", 0, 0, 0.25]], "relaxed_in": "r²SCAN", "starting_structure": "a calculated one from the Alexandria database"}, "ground_state": {"method": "r²SCAN", "program": "dft", "energy_above_hull_meV_per_atom": 66}, "notes_on_the_results": {"notes": ["No lower state came from starting with parallel or opposed spins."]}}